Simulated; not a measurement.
{"formula": "MgMn2Ge4O12", "space_group": "C2", "property": "infrared spectrum", "method": {"name": "r²SCAN+U (U = 1.7 eV on Mn), from the harmonic vibrations at Γ and the Born charges, with those charges from Berry phases, and with the electronic permittivity in HSE06", "program": "dft", "known_error": "In our tests of r²SCAN on 200 measured infrared and Raman lines of 41 crystals, half of the frequencies were within 1.6% and nine in ten within 7%, soft ones worst, but no intensity was compared with a measurement; none of those tests was on a magnet."}, "notes": ["In our tests HSE06's electronic permittivity was 5% below the measured one in MnO, and 7 to 25% below PBEsol+U's in four oxides.", "By symmetry, the optical modes are 26A + 28B, seen in both Raman and infrared spectra.", "Only a few kinds of bond are examined in naming a mode's motion, so it may also stretch others.", "The lines are at their harmonic, transverse frequencies. Stability away from Γ wasn't calculated. Intensities are areas, averaged over directions and for a mole of the formula as it's written. A relative one has the largest as 100. Brackets give the direction of the field that is absorbed. Only the main shares of the kinetic energy are given.", "The remaining notes are on the crystal's structure and ground state.", "In our tests on oxides, the gap in r²SCAN with a U missed measured ones by 0.5 eV on average, and was about as often too wide as too narrow.", "r²SCAN+U can choose the wrong magnetic order, or give one to a crystal that really has none."], "caution": "The crystal's structure or ground state is in some doubt; see the notes after the results.", "values": {"infrared_active_lines": 54, "strongest_line_cm-1": 713, "its_intensity_km_per_mol": 1834, "total_intensity_km_per_mol": 14237, "highest_polar_longitudinal_frequency_cm-1": 963, "lines": [{"frequency_cm-1": 91, "symmetry": "B (⊥ b)", "relative_intensity": 0, "raman_active": true, "kinetic_energy": "O 72%, Mn 15%"}, {"frequency_cm-1": 99, "symmetry": "A (∥ b)", "relative_intensity": 0, "raman_active": true, "kinetic_energy": "O 59%, Ge 37%"}, {"frequency_cm-1": 104, "symmetry": "B (⊥ b)", "relative_intensity": 2, "raman_active": true, "kinetic_energy": "O 47%, Ge 39%"}, {"frequency_cm-1": 115, "symmetry": "A (∥ b)", "relative_intensity": 0, "raman_active": true, "kinetic_energy": "O 60%, Ge 40%"}, {"frequency_cm-1": 136, "symmetry": "B (⊥ b)", "relative_intensity": 1, "raman_active": true, "kinetic_energy": "Ge 33%, O 33%, Mn 31%"}, {"frequency_cm-1": 156, "symmetry": "B (⊥ b)", "relative_intensity": 13, "raman_active": true, "kinetic_energy": "O 35%, Ge 31%, Mg 24%"}, {"frequency_cm-1": 158, "symmetry": "A (∥ b)", "relative_intensity": 0, "raman_active": true, "kinetic_energy": "Ge 60%, O 33%"}, {"frequency_cm-1": 172, "symmetry": "A (∥ b)", "relative_intensity": 0, "raman_active": true, "kinetic_energy": "Ge 45%, Mn 32%, O 22%"}, {"frequency_cm-1": 178, "symmetry": "B (⊥ b)", "relative_intensity": 2, "raman_active": true, "kinetic_energy": "O 32%, Mn 26%, Mg 23%"}, {"frequency_cm-1": 186, "symmetry": "B (⊥ b)", "relative_intensity": 2, "raman_active": true, "kinetic_energy": "O 38%, Mn 34%, Ge 23%"}, {"frequency_cm-1": 189, "symmetry": "A (∥ b)", "relative_intensity": 0, "raman_active": true, "kinetic_energy": "Ge 48%, O 32%"}, {"frequency_cm-1": 203, "symmetry": "B (⊥ b)", "relative_intensity": 7, "raman_active": true, "kinetic_energy": "O 44%, Ge 26%, Mn 23%"}, {"frequency_cm-1": 210, "symmetry": "B (⊥ b)", "relative_intensity": 6, "raman_active": true, "kinetic_energy": "O 50%, Mn 33%"}, {"frequency_cm-1": 220, "symmetry": "A (∥ b)", "relative_intensity": 0, "raman_active": true, "kinetic_energy": "O 81%"}, {"frequency_cm-1": 226, "symmetry": "B (⊥ b)", "relative_intensity": 3, "raman_active": true, "kinetic_energy": "O 55%, Mg 20%"}, {"frequency_cm-1": 229, "symmetry": "B (⊥ b)", "relative_intensity": 12, "raman_active": true, "kinetic_energy": "Mn 35%, O 30%, Ge 27%"}, {"frequency_cm-1": 231, "symmetry": "A (∥ b)", "relative_intensity": 7, "raman_active": true, "kinetic_energy": "O 66%, Ge 22%"}, {"frequency_cm-1": 251, "symmetry": "B (⊥ b)", "relative_intensity": 0, "raman_active": true, "kinetic_energy": "O 44%, Ge 29%, Mg 22%"}, {"frequency_cm-1": 257, "symmetry": "A (∥ b)", "relative_intensity": 3, "raman_active": true, "kinetic_energy": "O 73%, Ge 23%"}, {"frequency_cm-1": 269, "symmetry": "A (∥ b)", "relative_intensity": 0, "raman_active": true, "kinetic_energy": "O 60%, Ge 32%"}, {"frequency_cm-1": 273, "symmetry": "B (⊥ b)", "relative_intensity": 37, "raman_active": true, "kinetic_energy": "O 76%"}, {"frequency_cm-1": 295, "symmetry": "B (⊥ b)", "relative_intensity": 0, "raman_active": true, "kinetic_energy": "O 77%"}, {"frequency_cm-1": 301, "symmetry": "A (∥ b)", "relative_intensity": 0, "raman_active": true, "kinetic_energy": "O 65%, Mg 24%"}, {"frequency_cm-1": 310, "symmetry": "B (⊥ b)", "relative_intensity": 33, "raman_active": true, "kinetic_energy": "O 70%"}, {"frequency_cm-1": 315, "symmetry": "A (∥ b)", "relative_intensity": 7, "raman_active": true, "kinetic_energy": "O 66%, Ge 20%"}, {"frequency_cm-1": 344, "symmetry": "B (⊥ b)", "relative_intensity": 8, "raman_active": true, "kinetic_energy": "O 38%, Mg 37%, Ge 17%"}, {"frequency_cm-1": 346, "symmetry": "A (∥ b)", "relative_intensity": 0, "raman_active": true, "kinetic_energy": "O 47%, Mn 27%, Ge 24%"}, {"frequency_cm-1": 372, "symmetry": "A (∥ b)", "relative_intensity": 4, "raman_active": true, "kinetic_energy": "O 86%"}, {"frequency_cm-1": 382, "symmetry": "B (⊥ b)", "relative_intensity": 8, "raman_active": true, "kinetic_energy": "O 56%, Mn 22%, Ge 21%"}, {"frequency_cm-1": 387, "symmetry": "A (∥ b)", "relative_intensity": 7, "raman_active": true, "kinetic_energy": "O 43%, Mn 40%, Ge 16%"}, {"frequency_cm-1": 389, "symmetry": "A (∥ b)", "relative_intensity": 15, "raman_active": true, "kinetic_energy": "O 45%, Mg 31%, Ge 16%"}, {"frequency_cm-1": 408, "symmetry": "B (⊥ b)", "relative_intensity": 16, "raman_active": true, "kinetic_energy": "O 77%, Mn 21%"}, {"frequency_cm-1": 420, "symmetry": "A (∥ b)", "relative_intensity": 4, "raman_active": true, "kinetic_energy": "O 82%"}, {"frequency_cm-1": 426, "symmetry": "B (⊥ b)", "relative_intensity": 17, "raman_active": true, "kinetic_energy": "O 69%, Ge 17%"}, {"frequency_cm-1": 449, "symmetry": "A (∥ b)", "relative_intensity": 27, "raman_active": true, "kinetic_energy": "O 87%"}, {"frequency_cm-1": 469, "symmetry": "B (⊥ b)", "relative_intensity": 6, "raman_active": true, "kinetic_energy": "O 76%, Mn 16%"}, {"frequency_cm-1": 487, "symmetry": "B (⊥ b)", "relative_intensity": 13, "raman_active": true, "kinetic_energy": "O 68%, Mn 17%"}, {"frequency_cm-1": 493, "symmetry": "A (∥ b)", "relative_intensity": 52, "raman_active": true, "kinetic_energy": "O 69%, Mn 25%"}, {"frequency_cm-1": 503, "symmetry": "B (⊥ b)", "relative_intensity": 23, "raman_active": true, "kinetic_energy": "O 56%, Ge 26%, Mn 17%"}, {"frequency_cm-1": 524, "symmetry": "B (⊥ b)", "relative_intensity": 10, "raman_active": true, "kinetic_energy": "O 56%, Ge 42%"}, {"frequency_cm-1": 539, "symmetry": "A (∥ b)", "relative_intensity": 1, "raman_active": true, "kinetic_energy": "O 69%, Ge 30%"}, {"frequency_cm-1": 561, "symmetry": "A (∥ b)", "relative_intensity": 0, "raman_active": true, "kinetic_energy": "O 78%, Ge 20%"}, {"frequency_cm-1": 713, "symmetry": "B (⊥ b)", "relative_intensity": 100, "raman_active": true, "kinetic_energy": "O 87%", "motion": "stretches Ge–O"}, {"frequency_cm-1": 749, "symmetry": "A (∥ b)", "relative_intensity": 0, "raman_active": true, "kinetic_energy": "O 90%", "motion": "stretches Ge–O"}, {"frequency_cm-1": 750, "symmetry": "B (⊥ b)", "relative_intensity": 43, "raman_active": true, "kinetic_energy": "O 90%", "motion": "stretches Ge–O"}, {"frequency_cm-1": 771, "symmetry": "B (⊥ b)", "relative_intensity": 41, "raman_active": true, "kinetic_energy": "O 87%", "motion": "stretches Ge–O"}, {"frequency_cm-1": 774, "symmetry": "A (∥ b)", "relative_intensity": 53, "raman_active": true, "kinetic_energy": "O 86%", "motion": "stretches Ge–O"}, {"frequency_cm-1": 809, "symmetry": "A (∥ b)", "relative_intensity": 15, "raman_active": true, "kinetic_energy": "O 91%", "motion": "stretches Ge–O"}, {"frequency_cm-1": 831, "symmetry": "B (⊥ b)", "relative_intensity": 66, "raman_active": true, "kinetic_energy": "O 89%", "motion": "stretches Ge–O"}, {"frequency_cm-1": 847, "symmetry": "B (⊥ b)", "relative_intensity": 20, "raman_active": true, "kinetic_energy": "O 91%", "motion": "stretches Ge–O"}, {"frequency_cm-1": 852, "symmetry": "A (∥ b)", "relative_intensity": 58, "raman_active": true, "kinetic_energy": "O 91%", "motion": "stretches Ge–O"}, {"frequency_cm-1": 895, "symmetry": "A (∥ b)", "relative_intensity": 19, "raman_active": true, "kinetic_energy": "O 92%", "motion": "stretches Ge–O"}, {"frequency_cm-1": 923, "symmetry": "A (∥ b)", "relative_intensity": 5, "raman_active": true, "kinetic_energy": "O 96%", "motion": "stretches Ge–O"}, {"frequency_cm-1": 925, "symmetry": "B (⊥ b)", "relative_intensity": 4, "raman_active": true, "kinetic_energy": "O 96%", "motion": "stretches Ge–O"}]}, "structure": {"cell": {"a": 9.841, "b": 8.628, "c": 5.644, "beta": 108.42}, "sites": [["Mg", "2a", 0, -0.0014, 0], ["Mn", "2a", 0, 0.3647, 0], ["Mn", "2b", 0, 0.1934, 0.5], ["Ge", "4c", 0.1993, 0.6846, 0.9763], ["Ge", "4c", 0.2041, 0.8681, 0.4884], ["O", "4c", 0.1106, 0.3543, 0.4105], ["O", "4c", 0.112, 0.185, 0.9217], ["O", "4c", 0.121, 0.0473, 0.4079], ["O", "4c", 0.1259, 0.7736, 0.6866], ["O", "4c", 0.1332, 0.8041, 0.1703], ["O", "4c", 0.1492, 0.4954, 0.9884]], "relaxed_in": "r²SCAN+U (U = 1.7 eV on Mn)", "starting_structure": "a calculated one from the Materials Project"}, "ground_state": {"method": "r²SCAN+U", "program": "dft", "energy_above_hull_meV_per_atom": 65, "magnetic_order": "ferromagnetic", "kind_of_order_is_decided_in_this_method": false}, "notes_on_the_results": {"notes": ["The Born charges, as means over directions and each element's atoms, are 2.25 for Mg, 3.34 for Mn, 3.65 for Ge and −1.96 for O. A line's dipole needn't follow from the mean Born charges, since their principal values run from 2.41 to 4.02 for Mn, from 2.88 to 4.43 for Ge and from −3.74 to −0.96 for O.", "The remaining notes are on the crystal's structure and ground state.", "The magnetic order is undecided, since the lowest states are too close to rank with confidence.", "The gap depends on the order: in r²SCAN+U and on the same k-points, another state, with opposed spins and no net moment, has a gap that is 0.07 eV wider."]}, "run_times": {"this_property": ["r²SCAN+U finite-difference Γ-point phonons with their ground state (19 atoms, 96 k-points, spin-polarised): 19 min on 16 vCPUs (Intel Xeon).", "r²SCAN+U single point with Berry-phase polarisation, 58 runs (19 atoms, 252 k-points, spin-polarised): 32 s to 2.1 min each on 16 vCPUs, summing to 78 min.", "HSE06 single point (19 atoms, 36 k-points, spin-polarised): 5.4 min on 16 vCPUs (Intel Xeon).", "HSE06 DFPT permittivity and Born charges with their ground state (19 atoms, 36 k-points, further k-points of its own for the field's response, spin-polarised): 8.3 min on 32 vCPUs (Intel Xeon).", "Together these used 32 vCPU-hours."]}}